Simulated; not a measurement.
{"formula": "Ti2NiCu", "space_group": "P4/mmm", "property": "optical response and colour of a metal", "method": {"name": "r²SCAN", "program": "dft", "known_error": "In our tests on 21 metals, its reflectance near 633 nm missed the measured one by 4 percentage points in the median, but by 19 to 28 in copper, TiN and AuAl₂, and in an earlier test by 38 in VN."}, "notes": ["The spectrum is that of independent particles, without local fields or spin–orbit coupling. The free electrons' damping isn't calculated, but taken as 0.1 eV. The transitions between bands are smeared by 0.1 eV, and their lifetimes, which would smooth peaks and dips, are left out.", "A reflectance is a flat surface's at normal incidence, and the colour is that of its mirror reflection in daylight. They and ε are means over polarisations. The film is free-standing and has that mean ε, and the sunlight is AM1.5G. The sphere is far smaller than the wavelength, and a value for a range is a mean over photon energy. The dip is the lowest clear local minimum from 390 to 750 nm, and its place is only rough.", "r²SCAN puts the filled d bands of Cu too high, so any transitions from them begin too low, in a true metal by some tenths of an eV. These are the figures of the magnetic order that is given, and can change much with that order. The plasma energy and colour can be far off if the moments are false.", "The lowest plasmon is taken as the first energy at which ε₁ rises through zero with an ε₂ under 2, or under 5 if that zero is sharp. The strongest peak of energy loss can lie far higher.", "The remaining notes are on the crystal's structure and ground state.", "r²SCAN can give a metal moments that are too large, or that the real one lacks, and can choose the wrong order."], "caution": "The crystal's structure or ground state is in some doubt; see the notes after the results.", "values": {"unscreened_plasma_energy_of_free_electrons_eV": 3.77, "least_unscreened_plasma_energy_over_polarisations_eV": 3.04, "polarisation_of_plasmon_and_onset": "across c", "lowest_plasmon_eV": 7.56, "interband_onset_eV": null, "reflectance_percent": {"450 nm": 44, "550 nm": 39, "633 nm": 39, "650 nm": 41}, "permittivity_at_633_nm": {"ε1": 1.5, "ε2": 9.6}, "dip_in_reflectance": {"wavelength_nm": 600, "reflectance_percent": 37}, "interband_ε2": {"0.5 eV": 81, "0.75 eV": 57, "1 eV": 34, "1.25 eV": 20, "1.5 eV": 14, "2 eV": 9.5, "3 eV": 15, "5 eV": 14}, "colour_CIELAB": {"L*": 69, "a*": 1, "b*": -6, "C*": 6}, "sunlight_absorbed_by_an_opaque_piece_percent": 43, "daylight_through_a_10_nm_film_percent": 37, "width_of_hyperbolic_range_eV": 0.0, "absorption_of_a_small_sphere_in_water_um2_per_um3": {"400 to 700 nm": 15, "700 to 1350 nm": 7.6}, "mean_interband_ε2_from_800_to_2500_nm": 38}, "structure": {"cell": {"a": 2.967, "c": 6.298}, "sites": [["Ti", "2g", 0, 0, 0.2426], ["Ni", "1c", 0.5, 0.5, 0], ["Cu", "1d", 0.5, 0.5, 0.5]], "relaxed_in": "r²SCAN", "starting_structure": "a calculated one from the Materials Project"}, "ground_state": {"method": "r²SCAN", "program": "dft", "energy_above_hull_meV_per_atom": 76, "magnetic_order": "antiferromagnetic", "kind_of_order_is_decided_in_this_method": false}, "notes_on_the_results": {"notes": ["The free electrons' plasma energy is 3.77 eV (4.1 across c and 3.0 along c). The plasmon is given for light polarised across c, where the crystal conducts best. That polarisation's ε₁ first rises through zero at 1.82 eV, but with an ε₂ of 9.9 that is too damped to count as a plasmon. The lowest zero that is sharp, or has little loss, is the plasmon at 7.56 eV. By axis, the lowest plasmons are: 7.56 eV (a zero at 1.82 eV is too damped) across c and 7.50 eV (a zero at 1.99 eV is too damped) along c.", "Up to 8 eV, the mean ε₂ of the transitions between bands has a local peak of 16 at 2.9 eV. For light polarised across c, the ε₂ of the transitions between bands is already over 1 at 0.3 eV, the lowest energy that is looked at, so no onset is given. A clear window, in which it stays under 1 just above the plasmon, is looked for only where the plasmon lies under 5 eV.", "At 633 nm, by axis, ε is 2.7 + 10i across c and −0.89 + 8.0i along c. Depending on the polarisation, it reflects 39% across c and 41% along c, a contrast of 2 points.", "Between 0.5 and 5 eV, a small sphere of it in water absorbs with its most prominent peak at 1.85 eV, where its cross-section for each volume is 19 μm² per μm³ and ε is −3.7 + 8.7i for the polarisation that absorbs most. By 5 eV that cross-section has risen further, to 39. The sphere's plasmon needs ε₁ near −3.5 and a small ε₂.", "From 4.17 eV to 4.54 eV, ε₁ is negative for one polarisation and positive for another, and that is the widest of several such stretches. But to count as hyperbolic it has to be larger in size than ε₂ in both, and no such range is 0.05 eV wide. Within that stretch it comes nearest at 4.36 eV, where ε is −0.57 + 13i across c and 0.91 + 13i along c.", "The remaining notes are on the crystal's structure and ground state.", "Another structure of this formula, one from the Materials Project in space group Pmm2, lies 25 meV per atom below the crystal.", "The magnetic order is undecided, since the lowest states are too close to rank with confidence."]}, "run_times": {"this_property": ["r²SCAN single point with independent-particle optics (8 atoms, 1,936 k-points, 484-point k-mesh for the optics, 129 bands, k·p interpolation between the k-points, spin-polarised): 80 s on 16 vCPUs (Intel Xeon)."]}}